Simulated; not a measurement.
{"formula": "Zr2CrNi9", "space_group": "P4/mmm", "property": "relaxed structure and formation energy", "method": {"name": "r²SCAN", "program": "dft", "known_error": "On magnetic metals in our tests, it missed measured formation enthalpies by 0.08 eV per atom and volumes by 2% on average. Its competing phases and elements may have used any of our builds. Put on one zero, their energies agreed within 0.13 meV per atom in nine of ten, but about one magnetic run in fifty ended in another state."}, "notes": ["A learned potential took the relaxation's first steps, and DFT finished it. No distortion of lower symmetry was looked for, except any that an order of spins or orbitals brings, so the crystal may be unstable against one.", "The hull is built from a list of measured and predicted phases of these elements, in the same method. Most of those were relaxed by a learned potential and then loosely by DFT, which in a few left the potential's cell as it was.", "In our tests the cohesive energies of 22 transition metals missed by 0.4 eV per atom on average, and a compound carries its elements' errors in proportion.", "The states at the Fermi level are averaged over about 0.1 eV.", "A label such as Ni1 counts that element's sites, in the structure's order.", "Our list of phases has no other structure of this formula, so none was compared.", "r²SCAN puts the magnetic metals Cr, Fe and Co too low in energy beside many of their compounds, so one that has been made can seem unstable, most of all where that element is among its competing phases. In our tests, the formation energies of CoSb, Co₂P, Zr₂Co, HfCo₂, FeGe, FeSi and Cr₃Si lay about 0.1 to 0.2 eV per atom above measured ones, but those of Pt's alloys with Cr or Fe (CrPt₃, FePt, FePt₃ and Fe₃Pt) lay about as far below.", "r²SCAN can give a metal moments that are too large, or that the real one lacks, and can choose the wrong order."], "structure": {"cell": {"a": 3.671, "c": 10.896}, "sites": [["Zr", "2g", 0, 0, 0.3265], ["Cr", "1a", 0, 0, 0], ["Ni", "1c", 0.5, 0.5, 0], ["Ni", "2e", 0, 0.5, 0.5], ["Ni", "2h", 0.5, 0.5, 0.3289], ["Ni", "4i", 0, 0.5, 0.1557]], "relaxed_in": "r²SCAN", "before_relaxation": {"source": "a calculated one from the Alexandria database", "space_group": "P4/mmm", "cell": {"a": 3.709, "c": 11.009}, "sites": [["Zr", "2g", 0, 0, 0.3261], ["Cr", "1a", 0, 0, 0], ["Ni", "1c", 0.5, 0.5, 0], ["Ni", "2e", 0, 0.5, 0.5], ["Ni", "2h", 0.5, 0.5, 0.3285], ["Ni", "4i", 0, 0.5, 0.155]]}}, "values": {"formation_energy_eV_per_atom": -0.241, "energy_above_hull_meV_per_atom": 61, "cohesive_energy_eV_per_atom": 4.97, "band_gap_eV": 0.0, "states_at_fermi_level_per_eV_per_atom": 0.66, "unenhanced_sommerfeld_coefficient_mJ_per_K2_per_mol_of_atoms": 1.56, "density_g_per_cm3": 8.63, "volume_Å3_per_atom": 12.23, "magnetic_order": "ferromagnetic", "kind_of_order_is_decided_in_this_method": true, "net_moment_μB_per_formula_unit": 2.52, "dimensions_of_bonding": 3, "is_polar": false, "nearest_neighbours_Å": {"Cr–Ni": 2.5, "Ni–Ni": 2.5, "Zr–Ni": 2.6}, "neighbours": {"Zr": "12 Ni (4 at 2.60, 4 at 2.61 and 4 at 2.63 Å) [cuboctahedron]", "Cr": "12 Ni (8 at 2.50 and 4 at 2.60 Å) [cuboctahedron]", "Ni1": "8 Ni at 2.50 Å and 4 Cr at 2.60 Å [cuboctahedron]", "Ni2": "8 Ni (4 at 2.60 and 4 at 2.62 Å) and 4 Zr at 2.63 Å [cuboctahedron]", "Ni3": "4 Zr at 2.60 Å and 8 Ni (4 at 2.62 and 4 at 2.63 Å) [cuboctahedron]", "Ni4": "2 Cr at 2.50 Å, 8 Ni (2 at 2.50, 4 at 2.60 and 2 at 2.63 Å) and 2 Zr at 2.61 Å [cuboctahedron]"}, "shortest_distances_of_other_pairs_Å": {"Zr–Cr": 3.56, "Zr–Zr": 3.67, "Cr–Cr": 3.67}, "lowest_mixture_of_other_formulas": [{"formula": "ZrNi5", "space_group": "F-43m", "share_of_atoms": 0.667, "formation_energy_eV_per_atom": -0.302, "structure_is_from": "the Materials Project"}, {"formula": "Zr2Ni7", "space_group": "C2/m", "share_of_atoms": 0.25, "formation_energy_eV_per_atom": -0.402, "structure_is_from": "the Materials Project"}, {"formula": "Cr", "share_of_atoms": 0.083}], "energy_above_that_mixture_meV_per_atom": 61}, "notes_on_the_results": {"notes": ["The formation energy is relative to ω-Zr (lower in r²SCAN than its usual form), antiferromagnetic bcc Cr and ferromagnetic fcc Ni."]}, "run_times": {"relaxation_and_ground_state": ["The learned potential PET-OMat, first guess at the structure, which DFT may not use (12 atoms): 13 s on 4 vCPUs (AMD EPYC).", "r²SCAN single point, 4 runs (12 atoms): from 17 s (288 k-points, light settings) to 40 s (288 k-points, spin-polarised, light settings) on 4 vCPUs (Intel Xeon), summing to 2.0 min.", "r²SCAN single point, 10 runs (spin-polarised): from 7 s (12 atoms, 588 k-points) to 3.9 min (48 atoms, 256 k-points) on 16 vCPUs, summing to 10 min.", "r²SCAN relaxation, 2 runs (spin-polarised, 4 steps): 20 s (12 atoms, 256 k-points) and 3.0 min (48 atoms, 72 k-points) on 16 vCPUs (Intel Xeon).", "r²SCAN single point with band energies (12 atoms, 1,024 k-points, bands at 156 k-points, spin-polarised): 18 s on 16 vCPUs (AMD EPYC).", "Together these used 3.8 vCPU-hours."]}}